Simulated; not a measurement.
{"formula": "C9H13CuIN9S3", "space_group": "P-1", "property": "effective masses", "method": {"name": "r²SCAN+rVV10 without spin–orbit coupling or phonons, as the bare bands' conductivity masses, averaged over each edge's carriers at 300 K", "program": "The DFT code and BoltzTraP2 26.3.1"}, "notes": ["A carrier's mass is the harmonic mean over directions.", "The distance to the next band is the least at one k-point, among the states within 0.1 eV of the edge.", "A density-of-states mass gives the effective density of states at 300 K, and can lie under the conductivity mass where a band isn't parabolic.", "Values are capped at 50 mₑ. A heavier mass is only rough, and the interpolation's noise can make it far too light.", "Coordinates of k are in the reciprocal axes of the conventional cell.", "The remaining notes are on the crystal's structure and ground state.", "r²SCAN+rVV10 puts Cu's and Ag's filled d levels too high, so such a compound's gap is typically 0.6 to 1.1 eV too narrow, and can close."], "caution": "Some of these results are doubtful; see the notes after them.", "values": {"electron_mass_mₑ": 15, "electron_masses_by_direction_mₑ": {"at 5° from a": 7.0, "at 14° from b": 19, "at 2° from the normal to the ab plane": "over 50"}, "electron_density_of_states_mass_mₑ": 9.5, "effective_density_of_conduction_states_at_300_K_per_cm3": 7.3e+20, "conduction_bottom_at": "Γ", "distance_to_the_next_conduction_band_eV": 0.0, "hole_mass_mₑ": "over 50", "hole_masses_by_direction_mₑ": {"at 17° from [011]": "over 50", "at 3° from the normal to the bc plane": "over 50", "at 12° from [01−1]": "over 50"}, "hole_density_of_states_mass_mₑ": 18, "effective_density_of_valence_states_at_300_K_per_cm3": 1.8e+21, "valence_top_at": "zone-boundary point k = (0.5, 0, −0.5)", "distance_to_the_next_valence_band_eV": 0.15}, "structure": {"cell": {"a": 6.923, "b": 10.786, "c": 11.703, "alpha": 104.56, "beta": 92.56, "gamma": 98.91}, "sites": [["Cu", "2i", 0.1921, 0.0377, 0.0226], ["C", "2i", 0.0647, 0.7207, 0.5934], ["C", "2i", 0.1017, 0.8076, 0.7857], ["C", "2i", 0.1061, 0.4139, 0.282], ["C", "2i", 0.2332, 0.0231, 0.2762], ["C", "2i", 0.2577, 0.566, 0.0295], ["C", "2i", 0.2663, 0.0812, 0.4988], ["C", "2i", 0.4003, 0.2132, 0.3614], ["C", "2i", 0.4437, 0.771, 0.1681], ["C", "2i", 0.4749, 0.27, 0.0119], ["N", "2i", 0.0167, 0.6998, 0.6993], ["N", "2i", 0.1727, 0.8345, 0.607], ["N", "2i", 0.1936, 0.8876, 0.7264], ["N", "2i", 0.2913, 0.0804, 0.1925], ["N", "2i", 0.3007, 0.1054, 0.3844], ["N", "2i", 0.3666, 0.1588, 0.9523], ["N", "2i", 0.3961, 0.2008, 0.2467], ["N", "2i", 0.4054, 0.6826, 0.0602], ["N", "2i", 0.4178, 0.1326, 0.8382], ["H", "2i", 0.0112, 0.6529, 0.509], ["H", "2i", 0.0156, 0.4726, 0.2472], ["H", "2i", 0.1124, 0.0815, 0.5142], ["H", "2i", 0.1835, 0.4702, 0.3666], ["H", "2i", 0.1138, 0.5937, 1.0425], ["H", "2i", 0.2862, 0.504, 0.0868], ["H", "2i", 0.2144, 0.382, 0.2218], ["H", "2i", 0.2809, 0.9784, 0.7624], ["H", "2i", 0.265, 0.5161, -0.0632], ["H", "2i", 0.3034, -0.0126, 0.501], ["H", "2i", 0.3551, 0.1591, 0.5668], ["H", "2i", 0.4697, 0.298, 0.4297], ["H", "2i", 0.4751, 0.3139, 0.1059], ["S", "2i", 0.0829, 0.8311, 0.9338], ["S", "2i", 0.0923, 0.8701, 0.2524], ["S", "2i", 0.3119, 0.7621, 0.2896], ["I", "2i", 0.3538, 0.434, 0.6839]], "relaxed_in": "r²SCAN+rVV10", "starting_structure": "a measured one from the Crystallography Open Database"}, "ground_state": {"method": "r²SCAN+rVV10", "program": "dft", "energy_above_hull_meV_per_atom": 229, "magnetic_order": "none"}, "notes_on_the_results": {"notes": ["Electrons, whose edge lies at Γ: 6.95 mₑ at 5° from a, 19.3 at 14° from b and 110 at 2° from the normal to the ab plane, with a harmonic mean of 14.6. Their density-of-states mass, with all bands and valleys, is 9.45 mₑ. At the edge's own wavevector, the next band lies 0.03 eV higher. Among the states within 0.1 eV of the edge, that vertical distance falls to zero.", "Holes, whose edge lies at the zone-boundary point k = (0.5, 0, −0.5): 370 mₑ at 17° from [011], 630 at 3° from the normal to the bc plane and 1300 at 12° from [01−1], with a harmonic mean of 590. Their density-of-states mass, with all bands and valleys, is 17.5 mₑ. At the edge's own wavevector, the next band lies 0.18 eV lower. Among the states within 0.1 eV of the edge, that vertical distance falls to about 0.15 eV.", "The gap of these bands, 1.44 eV, is well under HSE06's with spin–orbit coupling, 2.47, so their edges may be other states than the real ones, or have other shapes.", "The remaining notes are on the crystal's structure and ground state.", "Its volume ends 6% smaller than in the measured structure from which it began. The calculation leaves out thermal and zero-point expansion."], "on_the_method": {"known_error": "We have no test on bands as narrow as its electrons' and holes', whose masses depend strongly on the functional, and whose real carriers often hop as small polarons."}}, "run_times": {"this_property": ["r²SCAN+rVV10 single point with band energies, 4 runs (72 atoms, 12 k-points): from 28 s (bands at 37 k-points) to 2.3 min (bands at 320 k-points) on 16 vCPUs (AMD EPYC), summing to 5.7 min.", "BoltzTraP2, band interpolation and Boltzmann transport (72 atoms, 5 bands, 163 irreducible k-points): 3 s on 4 vCPUs (AMD EPYC).", "Together these used 92 vCPU-minutes."]}}